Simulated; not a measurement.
{"formula": "SrCoAs2O7", "space_group": "P2_1/c", "property": "dielectric response", "method": {"name": "r²SCAN+U (U = 2.3 eV on Co) finite displacements for the vibrations and the Born charges, by forces and Berry phases, and HSE06 perturbation theory for the electronic permittivity, at 0 K, in its magnetic order", "program": "dft", "known_error": "In our tests of this method on magnetic insulators in which HSE06 gave a value, most of them with a U, the electronic permittivity was typically 5% from the measured one (12 crystals, whose mean errors reached 10%), and the static one typically 7% (15, many measured at room temperature, whose mean errors reached 21%)."}, "notes": ["Perturbation theory here doesn't take r²SCAN with spin, so the electronic permittivity is HSE06's, on the same structure.", "The indices and the reflectance, at normal incidence, hold well below the gap and above the vibrations, and the polarisability is by Clausius and Mossotti's relation. A single permittivity is a mean over directions, and the single index and the reflectance follow from the mean electronic permittivity. The principal indices are listed lowest first, and the birefringence is their spread.", "Tensors have x along a and y in the plane of a and b, and a Born tensor is that of the atom at its site's listed position, with a row for each direction of the field. An element's sites are numbered in the structure's order.", "The listed frequencies are harmonic, at Γ and transverse, with each degenerate set given once. Stability away from Γ wasn't calculated.", "The remaining notes are on the crystal's structure and ground state.", "In our tests on oxides, the gap in r²SCAN with a U missed measured ones by 0.5 eV on average, and was about as often too wide as too narrow.", "r²SCAN+U can choose the wrong magnetic order, or give one to a crystal that really has none."], "caution": "The crystal's structure or ground state is in some doubt; see the notes after the results.", "values": {"static_permittivity": 7.93, "electronic_permittivity": 3.0, "ionic_permittivity": 4.93, "refractive_index": 1.73, "principal_refractive_indices": [1.723, 1.737, 1.738], "birefringence": 0.015, "reflectance_below_the_gap": 0.072, "electronic_polarisability_Å3_per_formula_unit": 14.5, "static_permittivity_tensor": [[7.52, 0, 0.74], [0, 7.93, 0], [0.74, 0, 8.34]], "electronic_permittivity_tensor": [[3.02, 0, 0], [0, 3.02, 0], [0, 0, 2.97]], "born_charges_e": [{"site": "Sr", "mean": 2.62, "tensor": [[2.84, 0.11, -0.01], [-0.12, 2.5, 0], [-0.06, 0.11, 2.53]]}, {"site": "Co", "mean": 2.28, "tensor": [[2.31, 0.11, -0.31], [0.33, 2.4, 0.13], [0.08, 0.25, 2.12]]}, {"site": "As1", "mean": 3.55, "tensor": [[3.53, -0.08, 0.27], [0.11, 3.79, -0.29], [-0.35, 0.74, 3.34]]}, {"site": "As2", "mean": 3.49, "tensor": [[3.06, 0.03, -0.02], [-0.12, 3.81, -0.7], [0.06, 0.15, 3.59]]}, {"site": "O1", "mean": -1.71, "tensor": [[-2.0, -0.09, -0.47], [-0.18, -1.19, 0.06], [-0.5, -0.03, -1.93]]}, {"site": "O2", "mean": -1.65, "tensor": [[-2.03, 0.05, 0.35], [0, -1.61, 0.11], [0.35, -0.04, -1.29]]}, {"site": "O3", "mean": -1.71, "tensor": [[-1.53, -0.13, 0.34], [-0.27, -1.97, 0.39], [0.4, 0.22, -1.64]]}, {"site": "O4", "mean": -1.74, "tensor": [[-1.67, 0.34, -0.28], [0.29, -1.63, 0.17], [-0.34, 0.27, -1.92]]}, {"site": "O5", "mean": -1.77, "tensor": [[-0.94, -0.16, 0.08], [-0.2, -2.35, 0.94], [0.18, 1.02, -2.02]]}, {"site": "O6", "mean": -1.66, "tensor": [[-2.24, -0.25, 0.14], [-0.17, -1.22, -0.07], [0.32, 0.15, -1.53]]}, {"site": "O7", "mean": -1.71, "tensor": [[-1.34, -0.08, -0.1], [-0.09, -2.53, 0.21], [-0.14, 0.39, -1.26]]}], "infrared_active_frequencies_cm-1": [75, 78, 91, 99, 99, 111, 112, 123, 129, 132, 138, 141, 145, 151, 154, 163, 181, 182, 204, 206, 212, 227, 237, 245, 251, 257, 260, 271, 275, 280, 292, 293, 305, 333, 338, 363, 373, 384, 392, 400, 419, 441, 453, 455, 462, 466, 484, 569, 577, 767, 779, 815, 815, 827, 831, 845, 848, 872, 872, 879, 890, 896, 900], "permittivity_that_each_adds": [0.03, 0.02, 0.2, 0.09, 0.08, 0.3, 0.01, 0.04, 0.56, 0.0, 0.16, 0.0, 0.38, 0.01, 0.02, 0.3, 0.05, 0.13, 0.08, 0.02, 0.09, 0.05, 0.11, 0.11, 0.04, 0.0, 0.02, 0.24, 0.01, 0.02, 0.02, 0.0, 0.06, 0.04, 0.02, 0.23, 0.39, 0.0, 0.01, 0.0, 0.25, 0.02, 0.02, 0.01, 0.02, 0.0, 0.06, 0.03, 0.02, 0.08, 0.11, 0.01, 0.07, 0.07, 0.02, 0.06, 0.02, 0.01, 0.0, 0.05, 0.01, 0.01, 0.01], "other_optical_frequencies_cm-1": [52, 67, 82, 89, 90, 100, 100, 106, 110, 119, 119, 122, 130, 136, 145, 153, 156, 161, 163, 172, 186, 193, 204, 214, 223, 235, 244, 260, 263, 266, 275, 278, 292, 296, 317, 318, 353, 354, 377, 387, 394, 408, 408, 419, 433, 446, 457, 463, 472, 491, 590, 590, 765, 775, 803, 806, 820, 822, 832, 849, 864, 874, 879, 880, 891, 901], "highest_polar_longitudinal_frequency_cm-1": 930}, "structure": {"cell": {"a": 5.54, "b": 8.386, "c": 14.119, "beta": 112.02}, "sites": [["Sr", "4e", 0.0101, 0.1708, 0.22], ["Co", "4e", 0.276, 0.6424, 0.6073], ["As", "4e", 0.3388, 0.1961, 0.0144], ["As", "4e", 0.4183, 0.0241, 0.6636], ["O", "4e", 0.0977, 0.1746, 0.9003], ["O", "4e", 0.1757, 0.0472, 0.7041], ["O", "4e", 0.2724, 0.0996, 0.1068], ["O", "4e", 0.3068, 0.6182, 0.7646], ["O", "4e", 0.3175, 0.1001, 0.5388], ["O", "4e", 0.3544, 0.6558, 0.4746], ["O", "4e", 0.501, 0.6651, 0.1539]], "relaxed_in": "r²SCAN+U (U = 2.3 eV on Co)", "starting_structure": "a measured one from the Crystallography Open Database"}, "ground_state": {"method": "r²SCAN+U", "program": "dft", "energy_above_hull_meV_per_atom": 0, "magnetic_order": "antiferromagnetic", "kind_of_order_is_decided_in_this_method": false}, "notes_on_the_results": {"notes": ["Of the 4.93 that the ions add to the mean permittivity, 0.56 comes from the vibration at 129 cm⁻¹ (kinetic energy 68% O, 14% Sr and 13% As). The lowest vibration that adds 0.1 or more is at 91 cm⁻¹ (62% Sr, 19% O and 15% As), and adds 0.20. The polar vibrations' mean frequency, weighted by what each adds and taken over inverse squares, is 169 cm⁻¹. That leaves out those under 91 cm⁻¹, which together add only 0.05.", "The lowest optical vibration's kinetic energy is 43% Sr, 29% As and 20% O, and the highest one's 80% O and 19% As.", "The structure's symmetry forbids piezoelectricity.", "For comparison, the crystal was relaxed again and calculated wholly in PBEsol, with a U of 3.32 eV on Co. Its volume there is 0.9% smaller. Its gap on the k-mesh is then 2.67 eV. That gives a mean electronic permittivity of 3.46 and a static one of 8.86, with the lowest vibration at 49 cm⁻¹. That relaxation, and any run in PBEsol with phonons or Berry phases, count in this record's times, but not in its values.", "The remaining notes are on the crystal's structure and ground state.", "The magnetic order is undecided, since the lowest states are too close to rank with confidence.", "The gap depends on the order: in r²SCAN+U and on the same k-points, another state, with a net moment of 1.5 μB per formula unit, has a gap that is 0.07 eV narrower."]}, "run_times": {"this_property": ["r²SCAN+U finite-difference Γ-point phonons with their ground state (44 atoms, 16 k-points, spin-polarised): 58 min on 16 vCPUs (AMD EPYC).", "r²SCAN+U single point with Berry-phase polarisation, 67 runs (44 atoms, 24 k-points, spin-polarised): 40 to 59 s each on 16 vCPUs (AMD EPYC), summing to 57 min.", "HSE06 single point (44 atoms, 6 k-points, spin-polarised): 15 min on 16 vCPUs (AMD EPYC).", "HSE06 DFPT permittivity and Born charges with their ground state (44 atoms, 6 k-points, further k-points of its own for the field's response, spin-polarised): 15 min on 32 vCPUs (AMD EPYC).", "PBEsol+U single point, 3 runs (44 atoms, spin-polarised): from 27 s (16 k-points) to 59 s (60 k-points) on 16 vCPUs (AMD EPYC), summing to 1.9 min.", "PBEsol+U search for the lowest filling of the orbitals (44 atoms, 6 k-points, spin-polarised, light settings): 2.0 min on 16 vCPUs (AMD EPYC).", "PBEsol+U relaxation (44 atoms, 16 k-points, spin-polarised, 6 steps): 39 s on 16 vCPUs (AMD EPYC).", "PBEsol+U single point with band energies, 2 runs (44 atoms, 60 k-points, spin-polarised): 44 s (bands at 5 k-points) and 2.0 min (bands at 53 k-points) on 16 vCPUs (AMD EPYC).", "PBEsol+U DFPT Γ-point phonons, permittivity and Born charges with their ground state (44 atoms, 30 k-points, further k-points of its own for the field's response, spin-polarised): 59 min on 16 vCPUs (AMD EPYC).", "Together these used 60 vCPU-hours."]}}